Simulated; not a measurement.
{"formula": "Sr2LaPaO6", "space_group": "P2_1/c", "property": "orbital make-up of the electronic states", "method": {"name": "r²SCAN, with Löwdin's projections of the states", "program": "our DFT code", "known_error": "In our tests on 61 crystals, our DFT code and VASP agreed within 0.05 eV on a centre and 1 point on a share nine times in ten, but another choice of orbitals often changes a share by 10 to 60% of itself, and typically moves a centre by 0.1 eV, or by 0.3 for an early metal's d and 0.7 for a metal's p."}, "notes": ["Our DFT code projects the states on free atoms' orbitals, made orthogonal by Löwdin's method, and our own script averages over energy, so counts and shares are approximate.", "A shell's centre is the mean energy of the middle 80% of its filled states, over all its element's atoms, and its marks are the means around their 10% and 90% points. Its count includes its share of the bonds, so a formally empty shell has one too.", "What a shell has below the lowest energy that is counted, as in the 2s bands of N, O and F, is left out, so its count can be short.", "Energies are from the valence-band top, and states are counted down to −12 eV. A shell may have gaps between its marks, so its centre is a mean and needn't be a level. Weight in a distant band can pull a mark far out, and the centre too.", "In reality the 5f states of Pa are much changed by spin–orbit coupling and by correlation, which are left out, so their figures are only a rough guide.", "The shares of the highest filled and the lowest empty state are means over any states that are degenerate with them. Those within 0.3 eV can differ, since a flatter band nearby can outweigh that state.", "The rest of the states lies in shells that aren't named, such as most elements' outer s, or in no orbital, as between the atoms. Most metals' empty p shells aren't projected on, so their neighbours' counts and shares take in part of that weight.", "The empty d shell of Sr is projected on for the shares, and not for the counts.", "The d shells of Sr, La and Pa are wide enough to take in part of the neighbours' states, so their weight in the filled states can be too high.", "The f shell of La is empty in the free atom, so its count is mixed in from other states, and its weight in the filled states depends much on the projection.", "The remaining notes are on the crystal's structure and ground state.", "Few compounds of Pa have been made, so a missing competing phase is likelier than usual.", "Where empty 5f levels set the gap, that in r²SCAN can be far narrower than a hybrid functional's, and we haven't tested it against measurement.", "With spin–orbit coupling a gap in r²SCAN is usually too narrow, so it needn't be nearer the real one than the gap without."], "structure": {"cell": {"a": 6.068, "b": 6.265, "c": 10.615, "beta": 124.78}, "sites": [["Sr", "4e", 0.2324, 0.0484, 0.7466], ["La", "2a", 0, 0, 0], ["Pa", "2d", 0.5, 0, 0.5], ["O", "4e", 0.1524, 0.1851, 0.4432], ["O", "4e", 0.2455, 0.7136, 0.4295], ["O", "4e", 0.3825, 0.0568, 0.2647]], "relaxed_in": "r²SCAN", "starting_structure": "a calculated one from the Alexandria database"}, "values": {"filled_shells": {"La 5d": {"electrons_per_atom": 1.2, "centre_eV": -2.02, "lower_mark_eV": -2.9, "upper_mark_eV": -0.7}, "La 4f": {"electrons_per_atom": 0.3, "centre_eV": -1.04, "lower_mark_eV": -2.3, "upper_mark_eV": -0.2}, "Pa 6d": {"electrons_per_atom": 1.7, "centre_eV": -2.49, "lower_mark_eV": -3.0, "upper_mark_eV": -1.7}, "Pa 5f": {"electrons_per_atom": 1.5, "centre_eV": -1.26, "lower_mark_eV": -2.0, "upper_mark_eV": -0.3}, "O 2p": {"electrons_per_atom": 4.9, "centre_eV": -1.45, "lower_mark_eV": -2.7, "upper_mark_eV": -0.4}}, "shares_within_0.3_eV_of_the_valence_band_top_percent": {"O 2p": 81, "Pa 5f": 6, "Sr 4d": 2, "La 4f": 2, "La 5d": 1, "the rest": 9}, "shares_within_0.3_eV_of_the_conduction_band_bottom_percent": {"Pa 5f": 96, "Sr 4d": 2, "La 5d": 1}, "shares_of_the_highest_filled_state_percent": {"O 2p": 81, "Pa 5f": 6, "La 4f": 2, "Sr 4d": 1, "the rest": 10}, "shares_of_the_lowest_empty_state_percent": {"Pa 5f": 93, "Sr 4d": 4, "La 5d": 1, "O 2p": 1, "the rest": 1}}, "ground_state": {"method": "r²SCAN", "program": "our DFT code", "energy_above_hull_meV_per_atom": 6, "magnetic_order": "none"}, "run_times": {"this_property": ["Our DFT code, r²SCAN single point with density of states, 2 runs (20 atoms, 48 k-points, 567-point k-mesh for the density of states): 68 to 91 s each on 16 vCPUs (Intel Xeon).", "Of these, the runs added for the analysis of the shells (methods run: r²SCAN) used 18 vCPU-minutes.", "Of these, the runs added for the analysis of the band edges (methods run: r²SCAN) used 24 vCPU-minutes.", "A calculation may also rest on runs that weren't added for it."]}}